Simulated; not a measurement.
{"formula": "NaAsS2", "space_group": "P2_1/c", "property": "band gap", "method": {"name": "HSE06, without phonons or spin–orbit coupling, but for the values that name the coupling", "program": "dft", "known_error": "In our tests on 150 semiconductors to which it gave 1 to 4 eV, HSE06 missed the measured gap by 0.3 eV on average, and was up to about 1 eV too narrow in ionic ones."}, "notes": ["Coordinates of k are in the reciprocal axes of the conventional cell."], "values": {"band_gap_eV": 2.02, "gap_type": "direct", "valence_top_at": "zone-boundary point k = (0.5, 0, 0)", "conduction_bottom_at": "zone-boundary point k = (0.5, 0, 0)", "least_direct_gap_eV": 2.02, "band_gap_with_spin_orbit_eV": 2.02}, "measured": ["Measured: band gap 2.23 eV."], "structure": {"cell": {"a": 5.855, "b": 11.526, "c": 5.608, "beta": 90.65}, "sites": [["Na", "4e", -0.0013, 0.1248, 0.2631], ["As", "4e", 0.4423, 0.1444, 0.7499], ["S", "4e", 0.0725, 0.1258, 0.7644], ["S", "4e", 0.4942, 0.6606, 0.1605]], "relaxed_in": "r²SCAN", "starting_structure": "a measured one from the Crystallography Open Database"}, "ground_state": {"method": "r²SCAN", "program": "dft", "energy_above_hull_meV_per_atom": 0, "band_gap_eV": 1.55, "magnetic_order": "none"}, "notes_on_the_results": {"notes": ["Spin–orbit coupling doesn't change the gap in r²SCAN on this structure, and so is taken not to change HSE06's."]}, "run_times": {"this_property": ["HSE06 single point with band energies (16 atoms, 24 k-points, bands at 5 k-points): 62 s on 16 vCPUs (AMD EPYC).", "r²SCAN+SOC single point with band energies (16 atoms, 24 k-points, with a search for the band edges over many further k-points): 13 s on 16 vCPUs (AMD EPYC).", "Together these used 20 vCPU-minutes.", "Of these, the runs added for a study of the band edges with spin–orbit coupling (methods run: r²SCAN+SOC) used 3.5 vCPU-minutes.", "A calculation may also rest on runs that weren't added for it."]}}